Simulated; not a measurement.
{"step": "Nb(CH3)3Cl2* → Nb(CH3)2Cl2* + CH3*", "covered_by": "N(CH3)2*, 5 in the cell, or 3.3 a nm²", "face": "NbSi₂(10-12)", "about": "Part of a network of reactions for the thermal atomic layer deposition of NbSi2 on itself. The slab was cut from the crystal at rev-vdW-DF2's lattice (a = 4.810, c = 6.607 Å), and is 7.6 Å thick, with its lowest 52% of atoms held and Si outermost. In rev-vdW-DF2 it had the lowest surface energy, by only 1 to 3%, of 24 endings of 6 low-index faces that aren't polar, each in its smallest cell, at chemical potentials midway between those of the film's equilibria with its two neighbouring solids. In rev-vdW-DF2's tests of this slab with Cl, CO and an adatom, a finer k-mesh than the energies' moved an energy of adsorption by up to 0.006 eV (0.5%), a wider cell (where the site was the same) by 0.01 eV (1.0%), and more held layers by 0.03 eV (2.5%), where the percentages are of those energies' mean size.", "method": "Plane-wave PAW DFT in our DFT code. rev-vdW-DF2 made the structures and vibrations, from starts that learned potentials proposed, and r²SCAN+rVV10, optB88-vdW and RPBE are single points on those structures. optB88-vdW is close kin to rev-vdW-DF2, so their agreement shows little. RPBE has no dispersion, so it binds large fragments too weakly, to the slab and to each other. A star marks what is adsorbed. Energies are electronic, with no zero-point energy unless they say so. PET-MAD ran with D3 dispersion. The slab is Nb27Si60, with its lowest 45 atoms held, in a cell of 1.53 nm² by 25 Å, with a dipole correction. Its k-mesh is 2×2 shifted for structures and 3×3 shifted for energies, which are extrapolated from a Gaussian smearing of 0.2 eV. Each energy had a search for lower electronic states. rev-vdW-DF2's also tested for a magnet, and the other methods have spin only where it found one. In a bond or a structure the slab's atoms are marked (s) and the layer's (l), and z is from the slab's highest atom under the layer alone. Atoms count as bonded within 1.22 times the sum of their covalent radii plus 0.1 Å, and hollows of different stacking aren't told apart. Wavenumbers are with the slab held still, so by the reduced mass the stretch of a bond to one of its atoms is too low, by up to about half where that atom is much the lighter. The layer is held still too, so the stretch of a heavy atom's bond to one of its light atoms can be several times too low. The layer's copies are spectators, and whatever the equation names is added to them. Every structure has that same count, which stay whole on the slab but are arranged anew, and its energy is taken against the layer alone, as its own search arranged it, which needn't be the lowest way. What is added can squeeze the spectators into the rest of a small cell, which can cost more than on a wide face at this coverage. Only a metal atom that is added, bare or in a complex, may bond to spectators, and not if one of its ligands is their like. Any other bond to one counts as another species, and so as another step. Whether such a layer would form, or last at a process's temperature, isn't tested here. Each reactant and product is at its lowest found, in a cell of its own with the whole layer. But Nb(CH3)3Cl2* was sought by landing the free molecule, so a lower form may lie behind a barrier. A path may pass through such a form, and the values still count from the given one.", "the_layer_alone_in_rev-vdW-DF2": {"copies_by_their_bonds": {"N to 1 Nb and 1 Si": 3, "N to 1 Si": 2}}, "search": "The learned potential PET-MAD began 18 scans and 40 guesses with the bonds half made, tried tops in 64 further arrangements of the spectators, and refined the lowest. DFT tried 2 of its lowest paths, and a lower one may exist. Moves between sites, of the spectators too, are taken to be faster than the step.", "known_errors": ["Against 15 barriers of small molecules on Ru, Rh, Ir and NiAl, derived from measurements (three are those of functionals that match molecular beams, one of them RPBE), the mean absolute error was 0.41 eV (46% of the mean size) in rev-vdW-DF2, 0.50 (55%) in r²SCAN+rVV10, 0.35 (39%) in optB88-vdW and 0.16 (18%) in RPBE. On average rev-vdW-DF2 put the 7 from the gas 0.56 eV (77%) too low, the 5 splittings on the surface 0.29 eV (31%) too low and the 3 recombinations 0.28 eV (22%) too high. In rev-vdW-DF2, 29 differences between them of over 0.2 eV (0.87 on average) were 58% off, and 86% had the right sign. So rev-vdW-DF2 missed our pass mark (0.2 eV and 25%, with differences under 50% off and 85% right in sign). RPBE met it. Trends between faces are barely tested. No measured case had a halogen, a precursor or a large ligand, or was on Mo or a silicide.", "In all 26 whole reactions that were checked against tabulated enthalpies (of metal halides, carbonyls and RuO₄), all four methods put the way from the gaseous precursor to the film too far uphill, by a mean 1.6 to 1.9 eV a molecule (47% to 57% of the mean size). Their spread doesn't show this error, and how it's shared among the steps is unknown.", "That check is of clean faces. Among spectators only two values were checked, water's binding among O on Ru and CO's barrier to burning among O on Rh (with 0.44 of a layer, against the measured 0.5), and the mean absolute error was 0.18 eV (20% of the mean size) in rev-vdW-DF2, 0.33 (37%) in r²SCAN+rVV10, 0.18 (21%) in optB88-vdW and 0.27 (30%) in RPBE. These are too few for a pass.", "A lower arrangement may exist. A fragment that is no step's reactant has seldom had such a start.", "Of 161 random states and tops on covered faces, a search twice as long from another seed found one lower by over 0.1 eV for 29 (18%), by 1.12 eV at most, and only a higher one for 25. It found one for 1 of the 2 that had none.", "In 14 random cases with no spin in the narrower cells, VASP's r²SCAN+rVV10 gave the saddles' heights over their two ends within 0.008 eV of this program's on average (1.0% of their mean size), and 0.04 eV at worst."], "outcome": "The top is a saddle that was converged on DFT's forces, with a negative curvature along its mode. DFT relaxations from its two sides gave the structures before and after it. Those could stop at 0.05 eV/Å, so either may be a shelf and no true minimum.", "top_above_the_reactants_eV": {"covered": {"rev-vdW-DF2": 0.22, "r²SCAN+rVV10": 0.21, "optB88-vdW": 0.21, "RPBE": 0.2, "range": "0.02 eV, 10% of their mean size (0.01 eV without RPBE)"}, "clean": {"rev-vdW-DF2": 0.16, "r²SCAN+rVV10": 0.17, "optB88-vdW": 0.16, "RPBE": 0.15}}, "top_above_the_free_molecule_eV": {"covered": {"rev-vdW-DF2": -0.65, "r²SCAN+rVV10": -0.73, "optB88-vdW": -0.55, "RPBE": 2.21, "range": "2.94 eV, 284% of their mean size (0.18 eV without RPBE)", "signs": "differ, but only by RPBE's"}, "clean": {"rev-vdW-DF2": -1.55, "r²SCAN+rVV10": -1.51, "optB88-vdW": -1.4, "RPBE": 0.56}}, "rise_of_the_top_from_the_clean_face_eV": {"rev-vdW-DF2": 0.9, "r²SCAN+rVV10": 0.78, "optB88-vdW": 0.85, "RPBE": 1.65, "range": "0.87 eV, 83% of their mean size (0.12 eV without RPBE)", "signs": "agree"}, "entrance": {"about": "A rough estimate of what it costs to get through the layer. PET-MAD pressed the molecule through the layer onto the slab and lifted it off in several ways, and DFT relaxed only the highest point of the lowest one or two, with the height of its centre held and springs that keep its bonds from stretching far, which can raise it. A point whose layer then moved by over 0.8 Å is passed over, so the easiest way in may be lower. It lay 2.3 Å from the slab. That is no saddle, it includes any rearranging of the layer, and the factor has no entropy. In rev-vdW-DF2 it takes 0.9 eV/Å to hold it there, so it's on a steep slope, and the top lies elsewhere. The layer moved by up to 0.3 Å in that relaxation, so a point further in may lie higher.", "above_the_free_molecule_eV": {"rev-vdW-DF2": 0.91, "r²SCAN+rVV10": 0.85, "optB88-vdW": 0.78, "RPBE": 3.27, "range": "2.49 eV, 171% of their mean size (0.13 eV without RPBE)", "signs": "agree"}, "°C": [200, 300, 400], "log10_Boltzmann_factor": {"rev-vdW-DF2": [-9.7, -8.0, -6.8], "r²SCAN+rVV10": [-9.1, -7.5, -6.4], "optB88-vdW": [-8.3, -6.9, -5.8], "RPBE": [-34.9, -28.8, -24.5], "range": [26.6, 21.9, 18.7], "range_without_RPBE": [1.4, 1.1, 1.0]}}, "rates": {"about": "By transition-state theory, at kT/h over the highest in free energy of the top and the two sides, with no tunnelling, diffusion or count of equivalent paths. Where two fragments meet, a constant is per site, and is to be multiplied by both coverages. The adsorbate's atoms vibrate harmonically on a rigid slab, with imaginary modes and those under 50 cm⁻¹ raised to that, which understates the entropy of what is loosely bound. They leave out the layer's own vibrations and the entropy of its arrangements. The products apart have no energy here, so no rise to them is counted.", "°C": [200, 300, 400], "forward": {"rev-vdW-DF2_zero_point_change_to_the_top_eV": -0.02, "rev-vdW-DF2_prefactor_over_the_top_at_300_°C_per_s": "9.8e+12", "log10_rate_constant_per_s": {"rev-vdW-DF2": [10.8, 11.3, 11.6], "r²SCAN+rVV10": [10.9, 11.3, 11.6], "optB88-vdW": [10.9, 11.3, 11.6], "RPBE": [11.0, 11.4, 11.7], "range": [0.2, 0.1, 0.1], "range_without_RPBE": [0.1, 0.0, 0.0]}}, "from_the_gas": {"about": "Of an ideal gas that is trapped at every collision, and then either leaves or takes this step, on 15 sites a nm². It assumes a free way to where the path begins, which may be a ready hole in the layer, so the real chance may be orders of magnitude lower, as by the entrance's factor.", "collisions_per_site_and_s_at_10_Pa": [5600.0, 5100.0, 4700.0], "log10_chance_per_collision_if_the_way_in_is_free": {"rev-vdW-DF2": [-2.6, -3.6, -4.3], "r²SCAN+rVV10": [-1.7, -2.9, -3.7], "optB88-vdW": [-3.6, -4.5, -5.0], "RPBE": [-33.0, -28.7, -25.7], "range": [31.3, 25.8, 22.0], "range_without_RPBE": [1.9, 1.6, 1.3]}}}, "in_rev-vdW-DF2": {"apart": {"Nb(CH3)3Cl2*": "Nb to 3 Nb and 3 Si; C to 1 Si; C to 1 Nb; H to 1 Nb; Cl to 1 Nb (×2)"}, "along_the_path": {"before": {"eV_against_the_top_on_the_structures_mesh": -0.13, "parting_Nb1–C10_Å": 2.52, "bonded": "Nb to 3 Nb and 3 Si; C to 1 Si; C to 1 Nb; Cl to 1 Nb (×2)"}, "top": {"eV_against_the_top_on_the_structures_mesh": 0.0, "parting_Nb1–C10_Å": 3.15, "bonded": "Nb to 3 Nb and 3 Si; C to 1 Si; C to 1 Nb; Cl to 1 Nb (×2)"}, "after": {"eV_against_the_top_on_the_structures_mesh": -0.87, "parting_Nb1–C10_Å": 4.05, "bonded": "Nb to 3 Nb and 3 Si; C to 1 Si; C to 1 Nb and 1 Si; H to 1 Nb; Cl to 1 Nb (×2)"}}, "at_the_top": {"bonds_to_the_slab_Å": {"Nb1–Si(s)": [2.45, 2.52, 3.16], "Nb1–Nb(s)": [3.22, 3.38, 3.41], "C6–Si(s)": [1.97], "C10–Nb(s)": [2.4], "Cl14–Nb(s)": [2.63], "Cl15–Nb(s)": [2.55]}, "own_bonds_Å": {"Nb1–C2": 2.28, "Nb1–C6": 2.61, "Nb1–H9": 2.25, "Nb1–Cl14": 2.51, "Nb1–Cl15": 2.43}, "bader_charge_e": -1.39, "bader_charges_e": {"Nb1": 1.34, "C2": -0.36, "C6": -0.69, "C10": -0.39, "Cl14": -0.62, "Cl15": -0.6}, "work_function_eV": {"the_layer_alone": 3.5, "with_it": 3.65}, "wavenumbers_cm-1": "134i 95 116 123 124 160 186 188 200 211 224 241 258 276 300 315 324 349 375 444 458 536 609 619 686 710 725 1145 1151 1227 1347 1363 1383 1399 1408 1418 2733 2837 2909 2958 2963 2987 2991 3028 3034", "to_the_nearest_spectators_Å": ["H8–H(l) 2.17", "Cl15–H(l) 2.54", "Cl14–C(l) 3.17"], "structure_Å": "Nb1 0.00 0.00 1.00; C2 -0.09 -0.04 3.28; H3 -1.09 0.10 3.71; H4 0.26 -1.04 3.56; H5 0.59 0.70 3.73; C6 -1.96 1.69 1.30; H7 -1.89 2.78 1.43; H8 -3.00 1.35 1.36; H9 -1.44 1.25 2.18; C10 0.96 3.00 0.99; H11 1.68 3.70 1.46; H12 1.03 2.11 1.67; H13 -0.03 3.45 1.14; Cl14 -2.13 -1.28 1.35; Cl15 2.27 -0.54 1.66; Si(s) 0.30 -0.21 -2.14; Nb(s) -2.12 -1.32 -1.27; Nb(s) 1.09 2.27 -1.29; Nb(s) 2.52 -0.65 -0.88; Si(s) -1.38 1.43 -0.55; Si(s) 0.22 -2.06 -0.30; H(l) -4.40 0.28 2.62; H(l) 4.03 1.05 2.60; C(l) -4.09 -3.74 1.77"}}, "notes": ["In RPBE the reactant lies above the free molecule at this structure, so barriers and rates from that state mean little there."], "run_times": ["a search for a fragment's layers with the learned potential PET-MAD (195 atoms): 8,173 s on 16 vCPUs (AMD EPYC).", "anneals by molecular dynamics, and relaxations with a learned potential, and not DFT (132 atoms): 112 s on one shared H100.", "relaxations with a learned potential, and not DFT (132 atoms): 1 s on one shared H100.", "rev-vdW-DF2 relaxation of a slab in our DFT code, 5 runs (132 atoms): 189 to 425 s each on 16 vCPUs (AMD EPYC, Intel Xeon).", "rev-vdW-DF2 single point on a slab in our DFT code, with a search for lower electronic states, 3 runs (132 to 147 atoms): 56 to 510 s each on 16 vCPUs (AMD EPYC, Intel Xeon).", "a search for a fragment's poses with the learned potential PET-MAD (102 atoms): 1,352 s on 16 vCPUs (AMD EPYC).", "a search for a step's saddles with the learned potential PET-MAD, 2 runs (102 to 147 atoms): 1,294 to 1,696 s each on 16 vCPUs (AMD EPYC).", "a search for a fragment's poses among spectators with the learned potential PET-MAD (147 atoms): 3,150 s on 16 vCPUs (Intel Xeon).", "rev-vdW-DF2 search for a saddle and its ends in our DFT code, with the learned potential PET-MAD choosing the steps (147 atoms): 1,425 s on 16 vCPUs (Intel Xeon).", "r²SCAN+rVV10 single point on a slab in our DFT code, with a search for lower electronic states, 2 runs (132 to 147 atoms): 257 to 449 s each on 16 vCPUs (AMD EPYC, Intel Xeon).", "optB88-vdW single point on a slab in our DFT code, with a search for lower electronic states, 2 runs (132 to 147 atoms): 257 to 286 s each on 16 vCPUs (AMD EPYC, Intel Xeon).", "RPBE single point on a slab in our DFT code, with a search for lower electronic states, 2 runs (132 to 147 atoms): 64 to 75 s each on 16 vCPUs (AMD EPYC, Intel Xeon).", "rev-vdW-DF2 force constants of an adsorbate by finite differences in our DFT code, 3 runs (147 atoms): 473 to 1,202 s each on 16 vCPUs (AMD EPYC, Intel Xeon)."]}